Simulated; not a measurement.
{"formula": "CaSnF6", "space_group": "R-3", "property": "doping limits", "method": {"name": "r²SCAN supercells of the charged native defects, at one k-point, corrected for their size, and set against HSE06's band edges", "program": "VASP 6.6.1, with our DFT code for the band edges and the permittivity, and pydefect 0.10.1 for the correction", "known_error": "Where two crystals' limits differed by 0.75 eV or more, the one with the lower value had reached the higher measured carrier density in 26 of 26 p-type pairs, mostly against three oxides, and 36 of 47 n-type ones, and in wide gaps the limits can be too hopeful by 0.7 eV or more."}, "notes": ["The limits are from vacancies of Ca, Sn and F; the vacancy of a whole SnF₆ ion; interstitial Ca, Sn and F; the antisites F on Ca, F on Sn, Ca on F, Sn on F, Sn on Ca and Ca on Sn. Net charges are in brackets, with any spin. With its electrons paired, each is taken at its usual charges, or, if it has none, at growing charges of both signs, up to one that is too great for it, and beyond 4 only as far as its ions' full charges lead. Unpaired electrons are tried where one of those states has a level for them. A listed state needn't be the defect's stable one anywhere in the gap, and at a high charge may include carriers that the host traps beside it. No molecular ion was calculated as an interstitial. The supercell has 48 atoms, and its images lie 10.0 Å apart. There, at one mean-value k-point, away from Γ, VASP relaxed 77 defect structures with PBEsol, and then, with r²SCAN, each defect's best at each charge that it held. A relaxation stops, often at its first step in the second functional, once it is predicted to gain under 4 meV more in the first or 8 meV in the second, and that gain is counted. One that runs out of steps may have up to 50 meV left. The size correction (after Kumagai and Oba) uses a static permittivity of 4.6 to 4.9 by axis.", "A limit is the Fermi level at which the first of these native defects costs nothing, and says nothing of whether a dopant dissolves or is shallow. The growth may be as rich in F as the element is at 0 K, and isn't limited by the hot gas.", "The remaining notes are on the crystal's structure and ground state.", "The gap of a halide in r²SCAN is typically 25 to 35% too narrow, by our tests."], "caution": "Some of these results are doubtful; see the notes after them.", "values": {"host_band_gap_eV": 8.15, "p_type_limit_above_valence_band_eV": 1.1, "n_type_limit_below_conduction_band_eV": 1.09, "growth_for_these_limits": "the best for each doping", "are_only_lower_bounds": true}, "structure": {"cell": {"a": 5.678, "c": 14.707}, "sites": [["Ca", "3a", 0, 0, 0], ["Sn", "3b", 0, 0, 0.5], ["F", "18f", 0.0237, 0.4214, 0.2442]], "relaxed_in": "r²SCAN", "starting_structure": "a calculated one from the Materials Project"}, "ground_state": {"method": "r²SCAN", "program": "our DFT code", "energy_above_hull_meV_per_atom": 0, "magnetic_order": "none"}, "notes_on_the_results": {"notes": ["Aligned by the mean electrostatic potential, HSE06's valence-band top lies 1.12 eV below r²SCAN's, and its conduction-band bottom 0.32 eV above r²SCAN's, whose gap is 6.71 eV with the supercell's settings. These values leave out spin–orbit coupling, which hardly changes the ground state's gap. The chemical potentials are bounded by the crystal's competing phases, calculated in our DFT code with r²SCAN at 0 K. Any lower form of its own formula is ignored.", "p-type limit: 1.10 eV, counted from the valence-band top into the gap. With the Fermi level there, Sn on Ca (2+) and interstitial Ca (2+) cost nothing. This is in the growth that favours p-type doping most, with chemical potentials, counted from the elements at 0 K, of −12.95 eV for Ca, −13.62 eV for Sn and 0.00 eV for F, in equilibrium with F₂.", "In that growth, with the Fermi level at the valence-band top, the formation energies, in the order in which the donors would pin it, are −2.21 eV for Sn on Ca (2+), −2.21 eV for interstitial Ca (2+), −0.47 eV for interstitial F (+), −0.78 eV for the SnF₆ vacancy (2+), −0.28 eV for the F vacancy (+), −0.15 eV for F on Sn (2+, spin 1/2), 0.46 eV for F on Sn (3+), 0.86 eV for F on Ca (3+, spin 1), 1.83 eV for interstitial Sn (4+), 1.07 eV for F on Ca (2+, spin 1/2), 2.85 eV for interstitial Sn (3+, spin 1/2), 1.31 eV for F on Ca (+, spin 1), 3.13 eV for Ca on F (2+, spin 1/2), 4.20 eV for interstitial Sn (2+), 2.13 eV for F on Sn (+, spin 2), 2.42 eV for Sn on Ca (+, spin 1/2), 3.86 eV for interstitial Ca (+, spin 1/2), 9.17 eV for Sn on F (2+, spin 1/2), 7.51 eV for Ca on F (+), 9.88 eV for interstitial Sn (+, spin 1/2) and 12.94 eV for Sn on F (+). Where a defect costs more at a greater charge, by these energies it never takes that charge with the Fermi level in the gap. For a lower form of interstitial Sn (4+), Ca on F (3+), Sn on F (3+) and Sn on F (5+) there is only a rough estimate from PBEsol, by which each would pin the Fermi level later. Sn on Ca (2+) has 6 F at 1.98 Å, where Ca had 6 F at 2.25 Å.", "n-type limit: 1.09 eV, counted from the conduction-band bottom into the gap. With the Fermi level there, interstitial F (−) costs nothing. This is in the growth that favours n-type doping most, with chemical potentials, counted from the elements at 0 K, of −6.15 eV for Ca, −0.67 eV for Sn and −3.29 eV for F, in equilibrium with solid CaF₂ from the Materials Project and solid CaSn₂F₆ from the Materials Project.", "In that growth, with the Fermi level at the conduction-band bottom, the formation energies, in the order in which the acceptors would pin it, are −1.09 eV for interstitial F (−), −1.13 eV for the Ca vacancy (2−), −0.54 eV for Ca on Sn (2−), −0.20 eV for the F vacancy (−), 3.25 eV for F on Ca (3−), 2.56 eV for F on Ca (2−, spin 1/2), 2.00 eV for Ca on F (−), 3.95 eV for Ca on Sn (−, spin 1/2), 4.15 eV for the Ca vacancy (−, spin 1/2) and 7.07 eV for F on Ca (−). Where a defect costs more at a greater charge, by these energies it never takes that charge with the Fermi level in the gap. For the Sn vacancy (4−), a lower form of F on Ca (3−), F on Sn (−), F on Sn (3−), F on Sn (5−), Ca on F (3−), Sn on F (−) and Sn on F (3−) there is only a rough estimate from PBEsol, by which each would pin the Fermi level later. Interstitial F (−) has 1 Sn at 2.06 Å, 1 Ca at 2.29 Å and 2 F at 2.39 to 2.42 Å, and one F atom has moved 0.9 Å away from it.", "HSE06 often falls short in a gap this wide. DD-RSH-CAM, a hybrid whose exact exchange follows the crystal's screening in r²SCAN, puts the band edges 13.2 eV apart, by our DFT code and without spin–orbit coupling. With its edges in place of HSE06's, the same defects would give a p-type limit of 4.75 eV and an n-type limit of 2.52 eV. That can't be trusted across so large a difference, but the limits from HSE06 are probably too hopeful.", "The SnF₆ vacancy (3+) is left out, since it doesn't hold that charge here, and takes electrons from the valence band or from distant atoms. Whether a defect holds a charge was tested only in PBEsol or r²SCAN, so a state that is left out might be held with the Fermi level between r²SCAN's band edge and HSE06's. The p-type limit lies beyond r²SCAN's own band edge, so such a state could pin the Fermi level sooner. One of the runs for each of F on Ca (3+, spin 1), F on Sn (+, spin 2) and F on Sn (−) gave no usable energy, so a cheaper form may have been missed.", "A self-trapped hole in the perfect crystal, which isn't counted here, costs nothing with the Fermi level 1.93 eV above the valence-band top, so by this method it pins the Fermi level there first.", "A self-trapped electron in the perfect crystal, which isn't counted here, costs nothing with the Fermi level 1.31 eV below the conduction-band bottom, so by this method it pins the Fermi level there first."]}, "run_times": {"this_property": ["Our DFT code, r²SCAN single point (8 atoms, 4×4×4 k-mesh): 5 s on 4 vCPUs (AMD EPYC).", "Our DFT code, HSE06 single point (8 atoms, 50 k-points): 15 s on 16 vCPUs (AMD EPYC).", "Our DFT code, r²SCAN single point with band energies (8 atoms, 5×5×5 k-mesh, bands at 4 k-points): 6 s on 4 vCPUs (AMD EPYC).", "Our DFT code, r²SCAN DFPT Γ-point phonons, permittivity and Born charges with their ground state (8 atoms, 4×4×4 k-mesh, further k-points of its own for the field's response): 10 s on 16 vCPUs (AMD EPYC).", "pydefect, finite-size charge corrections, 112 runs: 2 to 3 s each on 4 vCPUs, summing to 4.8 min.", "Our DFT code, r²SCAN DFPT permittivity and Born charges with their ground state (8 atoms, 4×4×4 k-mesh, further k-points of its own for the field's response): 18 s on 4 vCPUs (AMD EPYC).", "Our DFT code, RPA@r²SCAN dielectric matrix at one q-point with its ground state (8 atoms, 4 k-points, 1,228 empty bands, 150 eV screening cutoff): 9 s on 16 vCPUs (AMD EPYC).", "Our DFT code, DD-RSH-CAM single point (8 atoms, 50 k-points): 19 s on 16 vCPUs (AMD EPYC).", "Its runs, timed or not, include those on the perfect crystal, and any on an element, but not those behind its hull of competing phases."]}}